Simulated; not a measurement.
{"series": "Ions by the loss of H from GaH₃₋ₙ(NMe2)ₙ, in the gas", "what_changes": "the number of H ligands that NMe2 replaces, n", "about": "These values are gathered from the members' own records, and the series may have further members that aren't given here. A pair of members is compared in the methods that have both. The methods disagree on it if two put it in opposite orders, each by more than any stated margin, and it's otherwise too close to tell if one is within that margin. Signs are counted likewise. A percentage is null where the mean size is within the margin. Agreement between methods doesn't show that they're right.", "quantities": [{"quantity": "the threshold at 0 K of dissociative attachment, with the electron on what is lost, in eV", "methods_and_checks": ["A threshold is the least energy that an electron has to bring for the parts at rest, with no barrier or resonance calculated, and a negative one means that the step gives out energy. Single points in PySCF, in a triple-zeta basis with diffuse functions (quadruple zeta for CCSD(T)), on ωB97X-D3(BJ) structures, with a shared spin–orbit shift and, unless the value is vertical, zero-point energy. A member may never have been made. Each ion has the lowest form that any start reached. Other isomers weren't searched for, and may lie lower. Thresholds of attachment aren't checked against measurements."], "members": [{"member": "e⁻ + GaH3 → GaH2 + H⁻", "ωB97M-V": 2.64, "PBE0-D3(BJ)": 2.69, "r²SCAN-D4": 2.63, "B2GP-PLYP-D3(BJ)": 2.85, "CCSD(T)": 2.72}, {"member": "e⁻ + GaH2(NMe2) → GaH(NMe2) + H⁻", "ωB97M-V": 2.72, "PBE0-D3(BJ)": 2.76, "r²SCAN-D4": 2.69, "B2GP-PLYP-D3(BJ)": 2.91, "CCSD(T)": 2.79}, {"member": "e⁻ + GaH(NMe2)2 → Ga(NMe2)2 + H⁻", "ωB97M-V": 2.74, "PBE0-D3(BJ)": 2.76, "r²SCAN-D4": 2.66, "B2GP-PLYP-D3(BJ)": 2.92, "CCSD(T)": 2.8}], "agreement": {"margin": 0.05, "all methods": {"on_each_member's_sign": {"agree": 3, "disagree": 0}, "on_each_pair's_order": {"agree": 1, "disagree": 0, "too_close_to_tell": 2}}, "PBE0-D3(BJ) against ωB97M-V": {"on_each_member's_sign": {"agree": 3, "disagree": 0}, "on_each_pair's_order": {"agree": 2, "disagree": 0, "too_close_to_tell": 1}, "mean_difference": 0.0367, "mean_absolute_difference_as_percent_of_the_mean_size": 1.4, "mean_absolute_difference_in_changes_between_members_as_percent_of_their_mean_size": 30.0}, "r²SCAN-D4 against ωB97M-V": {"on_each_member's_sign": {"agree": 3, "disagree": 0}, "on_each_pair's_order": {"agree": 1, "disagree": 0, "too_close_to_tell": 2}, "mean_difference": -0.04, "mean_absolute_difference_as_percent_of_the_mean_size": 1.5, "mean_absolute_difference_in_changes_between_members_as_percent_of_their_mean_size": 70.0}, "B2GP-PLYP-D3(BJ) against ωB97M-V": {"on_each_member's_sign": {"agree": 3, "disagree": 0}, "on_each_pair's_order": {"agree": 2, "disagree": 0, "too_close_to_tell": 1}, "mean_difference": 0.193, "mean_absolute_difference_as_percent_of_the_mean_size": 7.2, "mean_absolute_difference_in_changes_between_members_as_percent_of_their_mean_size": 30.0}, "CCSD(T) against ωB97M-V": {"on_each_member's_sign": {"agree": 3, "disagree": 0}, "on_each_pair's_order": {"agree": 2, "disagree": 0, "too_close_to_tell": 1}, "mean_difference": 0.07, "mean_absolute_difference_as_percent_of_the_mean_size": 2.6, "mean_absolute_difference_in_changes_between_members_as_percent_of_their_mean_size": 20.0}}}, {"quantity": "the threshold at 0 K of dissociative ionisation, in eV", "methods_and_checks": ["A threshold is the least energy that an electron has to bring for the parts at rest, with no barrier or resonance calculated, and a negative one means that the step gives out energy. Single points in PySCF, in a triple-zeta basis with diffuse functions (quadruple zeta for CCSD(T)), on ωB97X-D3(BJ) structures, with a shared spin–orbit shift and, unless the value is vertical, zero-point energy. A member may never have been made. Each ion has the lowest form that any start reached. Other isomers weren't searched for, and may lie lower. The check that follows covers only the members that are marked as within it. On 16 measured thresholds of dissociative ionisation (of halomethanes, three hydrides and three carbonyls), ωB97M-V is off by a mean of 0.25 eV (2.1%), which passes the limit of 3% that was set beforehand, as do its trends."], "members": [{"member": "e⁻ + GaH3 → GaH2⁺ + H + 2 e⁻", "ωB97M-V": 10.36, "PBE0-D3(BJ)": 10.32, "r²SCAN-D4": 10.47, "B2GP-PLYP-D3(BJ)": 10.31, "CCSD(T)": 10.44}, {"member": "e⁻ + GaH2(NMe2) → GaH(NMe2)⁺ + H + 2 e⁻", "ωB97M-V": 10.02, "PBE0-D3(BJ)": 9.92, "r²SCAN-D4": 10.05, "B2GP-PLYP-D3(BJ)": 9.91, "CCSD(T)": 10.08}, {"member": "e⁻ + GaH(NMe2)2 → Ga(NMe2)2⁺ + H + 2 e⁻", "ωB97M-V": 9.7, "PBE0-D3(BJ)": 9.57, "r²SCAN-D4": 9.66, "B2GP-PLYP-D3(BJ)": 9.56, "CCSD(T)": 9.71}], "agreement": {"margin": 0.05, "all methods": {"on_each_member's_sign": {"agree": 3, "disagree": 0}, "on_each_pair's_order": {"agree": 3, "disagree": 0}}, "PBE0-D3(BJ) against ωB97M-V": {"on_each_member's_sign": {"agree": 3, "disagree": 0}, "on_each_pair's_order": {"agree": 3, "disagree": 0}, "mean_difference": -0.09, "mean_absolute_difference_as_percent_of_the_mean_size": 0.9, "mean_absolute_difference_in_changes_between_members_as_percent_of_their_mean_size": 13.6}, "r²SCAN-D4 against ωB97M-V": {"on_each_member's_sign": {"agree": 3, "disagree": 0}, "on_each_pair's_order": {"agree": 3, "disagree": 0}, "mean_difference": 0.0333, "mean_absolute_difference_as_percent_of_the_mean_size": 0.6, "mean_absolute_difference_in_changes_between_members_as_percent_of_their_mean_size": 22.7}, "B2GP-PLYP-D3(BJ) against ωB97M-V": {"on_each_member's_sign": {"agree": 3, "disagree": 0}, "on_each_pair's_order": {"agree": 3, "disagree": 0}, "mean_difference": -0.1, "mean_absolute_difference_as_percent_of_the_mean_size": 1.0, "mean_absolute_difference_in_changes_between_members_as_percent_of_their_mean_size": 13.6}, "CCSD(T) against ωB97M-V": {"on_each_member's_sign": {"agree": 3, "disagree": 0}, "on_each_pair's_order": {"agree": 3, "disagree": 0}, "mean_difference": 0.05, "mean_absolute_difference_as_percent_of_the_mean_size": 0.5, "mean_absolute_difference_in_changes_between_members_as_percent_of_their_mean_size": 10.6}}}, {"quantity": "the threshold at 0 K of dissociative attachment, with the electron on what remains, in eV", "methods_and_checks": ["A threshold is the least energy that an electron has to bring for the parts at rest, with no barrier or resonance calculated, and a negative one means that the step gives out energy. Single points in PySCF, in a triple-zeta basis with diffuse functions (quadruple zeta for CCSD(T)), on ωB97X-D3(BJ) structures, with a shared spin–orbit shift and, unless the value is vertical, zero-point energy. A member may never have been made. Each ion has the lowest form that any start reached. Other isomers weren't searched for, and may lie lower. Thresholds of attachment aren't checked against measurements."], "members": [{"member": "e⁻ + GaH3 → GaH2⁻ + H", "ωB97M-V": 2.22, "PBE0-D3(BJ)": 2.16, "r²SCAN-D4": 2.21, "B2GP-PLYP-D3(BJ)": 2.28, "CCSD(T)": 2.25}, {"member": "e⁻ + GaH2(NMe2) → GaH(NMe2)⁻ + H", "ωB97M-V": 2.13, "PBE0-D3(BJ)": 2.08, "r²SCAN-D4": 2.12, "B2GP-PLYP-D3(BJ)": 2.18, "CCSD(T)": 2.18}, {"member": "e⁻ + GaH(NMe2)2 → Ga(NMe2)2⁻ + H", "ωB97M-V": 1.81, "PBE0-D3(BJ)": 1.78, "r²SCAN-D4": 1.77, "B2GP-PLYP-D3(BJ)": 1.85, "CCSD(T)": 1.87}], "agreement": {"margin": 0.05, "all methods": {"on_each_member's_sign": {"agree": 3, "disagree": 0}, "on_each_pair's_order": {"agree": 3, "disagree": 0}}, "PBE0-D3(BJ) against ωB97M-V": {"on_each_member's_sign": {"agree": 3, "disagree": 0}, "on_each_pair's_order": {"agree": 3, "disagree": 0}, "mean_difference": -0.0467, "mean_absolute_difference_as_percent_of_the_mean_size": 2.3, "mean_absolute_difference_in_changes_between_members_as_percent_of_their_mean_size": 7.3}, "r²SCAN-D4 against ωB97M-V": {"on_each_member's_sign": {"agree": 3, "disagree": 0}, "on_each_pair's_order": {"agree": 3, "disagree": 0}, "mean_difference": -0.02, "mean_absolute_difference_as_percent_of_the_mean_size": 1.0, "mean_absolute_difference_in_changes_between_members_as_percent_of_their_mean_size": 7.3}, "B2GP-PLYP-D3(BJ) against ωB97M-V": {"on_each_member's_sign": {"agree": 3, "disagree": 0}, "on_each_pair's_order": {"agree": 3, "disagree": 0}, "mean_difference": 0.05, "mean_absolute_difference_as_percent_of_the_mean_size": 2.4, "mean_absolute_difference_in_changes_between_members_as_percent_of_their_mean_size": 4.9}, "CCSD(T) against ωB97M-V": {"on_each_member's_sign": {"agree": 3, "disagree": 0}, "on_each_pair's_order": {"agree": 3, "disagree": 0}, "mean_difference": 0.0467, "mean_absolute_difference_as_percent_of_the_mean_size": 2.3, "mean_absolute_difference_in_changes_between_members_as_percent_of_their_mean_size": 7.3}}}]}